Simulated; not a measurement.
{"property": "nucleation of a metal on a surface: a small cluster, flat against heaped", "metal": "Mo", "atoms": 6, "substrate": "bare monoclinic WO₃(001)", "series": ["Mo clusters on bare monoclinic WO₃(001), by the number of atoms", "Clusters of 6 atoms on bare monoclinic WO₃(001), by the metal", "Clusters of 6 Mo atoms, by the substrate"], "slab": "The slab was cut from the bulk crystal, with 4 layers of octahedra, of which the lowest 2 are held. Half of the outer W keep their upright O. Its back is bare and relaxed. Its cell has 128 atoms. The crystal's relaxed lattice is up to 2.5% from the measured one (Acta Cryst. B 25, 1420), and the slab's W planes lie 3 to 4% further apart than in that relaxed crystal. A metal can give electrons to this oxide's low empty band. Its energies would then depend more on the cell, the k-mesh and any self-trapping, which weren't tested here.", "method": "Plane-wave PAW DFT, with a dipole correction, a 2×2 k-mesh and 0.03 eV of Gaussian smearing, from which the energies are extrapolated to none. r²SCAN+rVV10 (cutoff 570 eV) chose the structures. PBEsol (510 eV) and rev-vdW-DF2 (510 eV) relaxed those again wherever they give a value, with no wider search. All are on r²SCAN+rVV10's lattice. HSE06+D3(BJ) (510 eV) gives single points on r²SCAN+rVV10's structures. In the DFT code each final energy had a search for lower electronic states with collinear spins, which doesn't try every magnetic order. There is no spin–orbit, zero-point or thermal term, and no vibrations were calculated. The free atom is in each method's lowest state, which needn't be the real atom's.", "search": "The learned potentials PET-MAD-S v1.6.0 and PET-OMat-S v1.0.0 (with D3) and a third one relaxed 678 random, grown and altered starts, some of them as deep as the lone adatom, and any that split or came within 4.3 Å of its periodic image was dropped. r²SCAN+rVV10 at 450 eV on a 1×1 k-mesh shifted off Γ began to relax 26 of their low structures, and went on with 9, of which 3 had the full settings. A potential also chose some of the relaxations' steps, but every structure here ends on DFT's own forces (at most 0.06 eV/Å, or 0.08 in the other relaxed methods).", "definitions": "A cluster is heaped if an atom sits on top of others, or stands over 1.2 Å above one and clearly further from the slab, so an upright one counts. Any other is called flat, and can be tilted, puckered or even three-dimensional. Either may be a saddle. One under which a bond of the slab has parted counts apart, as reacted. Reactions, alloying and defects weren't searched for. But for their difference, the energies are of the lower of flat and heaped, and a positive binding is a gain.", "known_errors": "This method missed our own marks against measurements. In r²SCAN+rVV10, dimers' binding on metals had a median error of 47% (0.09 eV; always guessing the measured median gives 34%), too strong in 6 of 14, with the right sign in 10 of 11 changes over 0.1 eV. Lone atoms' binding, nearly all on metals, had a median error of 26% (0.53 eV; always guessing the measured median gives 15%), too strong in 21 of 26, with the right sign in 48 of 62 changes over 0.1 eV. Whether the flat cluster of six is the lower gave the observed wetting in 50 of 59 pairs, and wrongly said 'wets' in 9 and 'does not wet' in 0, while guessing that metals alone are wetted gets 50. No nitride, silica or passivated face was among these. A search of twice the effort from another seed, on 25 random pairs of this sort, ended over 0.1 eV lower for 8 of 129 structures and as much higher for 1 (by at most 1.2 eV, or 11% of that one's binding against free atoms). It found 6 forms that the first hadn't, and missed 3. With a denser mesh (and a metal one layer thicker) or a wider sheet, the binding per atom of 12 clusters of four against free atoms moved by at most 0.09 eV (2%). Heaped less flat moved by at most 0.11 eV (10% of its mean size), but for one case whose new search missed the lowest heap, by 2.0 eV.", "doubts": ["Some of these results are doubtful; see the notes after them."], "note": "Its flat form's atoms differ in height by 0.8 Å, so that form isn't a level layer.", "energies_eV": {"heaped less flat, for the whole cluster (positive if flat is lower)": {"r²SCAN+rVV10": -1.4, "PBEsol": -1.64, "rev-vdW-DF2": -1.74, "HSE06+D3(BJ)": -1.39}, "binding per atom, against lone adatoms": {"r²SCAN+rVV10": -0.34, "PBEsol": -0.43, "rev-vdW-DF2": -0.14, "HSE06+D3(BJ)": 0.02}, "binding of the last atom, against a lone adatom": {"r²SCAN+rVV10": -0.45, "PBEsol": -0.26, "rev-vdW-DF2": -0.12}, "energy per atom over the bulk metal": {"r²SCAN+rVV10": 1.75, "PBEsol": 1.64, "rev-vdW-DF2": 1.65}, "binding per atom, against free atoms": {"r²SCAN+rVV10": 4.24, "PBEsol": 5.48, "rev-vdW-DF2": 5.11, "HSE06+D3(BJ)": 3.86}, "binding against two clusters, of 4 and 2 atoms": {"r²SCAN+rVV10": 0.15, "PBEsol": 0.06, "rev-vdW-DF2": 0.38, "HSE06+D3(BJ)": 1.17}, "binding against two clusters, of 3 and 3 atoms": {"r²SCAN+rVV10": -0.09, "PBEsol": -0.41, "rev-vdW-DF2": 0.3}}, "agreement_on_the_sign": {"heaped less flat, for the whole cluster (positive if flat is lower)": "all 4 methods agree", "binding per atom, against lone adatoms": "too close to tell, as a value is within 0.04 eV of zero"}, "structures_in_r²SCAN+rVV10": {"surface_cell_ang": [[10.42, 0.0], [-0.04, 10.42]], "flat": {"shape": "planar", "raised_atoms": 0, "distances_between_neighbours_ang": [2.29, 2.31, 2.32, 2.4, 2.61, 2.66, 2.87, 2.91, 3.01], "each_atom's_nearest_in_the_slab_ang": ["O 2.07, O 2.21", "O 2.10, O 2.10", "O 2.11, O 2.12", "O 2.02, O 2.09", "O 2.06", "O 1.99, O 2.04"], "heights_over_the_clean_slab's_highest_atom_but_H_ang": [0.17, 0.17, -0.04, -0.2, 0.05, -0.66], "largest_move_of_a_slab_atom_but_H_ang": 0.84, "bader_charge_e": 4.1, "atoms'_Hirshfeld_moments_muB": [0.9, -0.2, -0.1, -0.4, 1.0, -0.2], "moment_of_the_cell_muB": 1.0, "work_function_eV": 4.46, "binding_within_the_cluster_lifted_off_and_frozen_eV": 11.35, "binding_of_that_frozen_cluster_to_the_slab_eV": 12.68, "distance_to_its_periodic_image_ang": 5.0, "atoms_from_its_middle_ang": ["Mo 0.51 -1.48 0.25", "Mo 2.82 -1.32 0.26", "Mo 2.33 0.91 0.04", "Mo -0.32 0.96 -0.12", "Mo -2.19 -0.53 0.14", "Mo -3.15 1.46 -0.57"], "nearest_slab_atoms_ang": ["O -1.62 2.58 0.03", "O -0.13 0.68 -2.11", "O -2.79 1.16 -2.56", "O -2.26 -1.44 -1.71", "O 0.42 -1.96 -1.76", "O 2.97 -1.52 -1.82", "O 4.00 -3.05 0.04", "O 3.97 2.24 0.24", "O 2.64 1.10 -2.04", "O -0.98 -3.09 -0.06", "O -5.07 0.68 -1.59", "O -4.62 3.28 -1.50", "W -1.23 2.32 -2.05", "W 4.12 2.25 -1.58", "W 1.44 -0.40 -2.23", "W -3.82 -0.56 -2.36", "O 0.41 3.31 -1.61", "W 4.07 -3.20 -1.74", "O -2.25 3.88 -2.33", "W -1.16 -3.19 -1.85"]}, "heaped": {"shape": "three-dimensional", "raised_atoms": 2, "distances_between_neighbours_ang": [2.33, 2.36, 2.38, 2.44, 2.45, 2.53, 2.56, 2.61, 2.71, 2.81, 2.95, 2.96], "each_atom's_nearest_in_the_slab_ang": ["O 2.06, O 2.07, O 2.17", "O 2.12, O 2.14", "O 2.04, O 2.16, O 2.18, O 2.21", "O 2.09", "O 2.61", "O 2.06"], "heights_over_the_clean_slab's_highest_atom_but_H_ang": [-0.75, 0.07, -0.52, 1.31, 1.54, 0.98], "largest_move_of_a_slab_atom_but_H_ang": 0.82, "bader_charge_e": 3.78, "atoms'_Hirshfeld_moments_muB": [0.0, 0.0, 0.0, 0.1, -0.1, 0.0], "moment_of_the_cell_muB": -1.2, "work_function_eV": 3.89, "binding_within_the_cluster_lifted_off_and_frozen_eV": 13.07, "binding_of_that_frozen_cluster_to_the_slab_eV": 12.35, "distance_to_its_periodic_image_ang": 7.3, "atoms_from_its_middle_ang": ["Mo 0.01 1.59 -1.19", "Mo -1.21 -0.98 -0.37", "Mo 1.65 -0.56 -0.96", "Mo 0.75 -1.75 0.87", "Mo 0.57 0.61 1.11", "Mo -1.77 1.09 0.54"], "nearest_slab_atoms_ang": ["O 2.06 1.44 -0.87", "O -1.41 1.46 -2.67", "O -3.17 2.31 -0.36", "O 1.86 -2.70 -0.61", "O -1.73 -1.25 -2.40", "O -2.58 -2.62 -0.52", "O 3.45 -1.11 -2.02", "O 0.70 3.47 -2.02", "O 0.96 -1.56 -2.81", "O 1.20 1.14 -3.27", "W -0.27 -0.16 -2.99", "W 2.39 -2.89 -2.42", "W 2.41 2.45 -2.67", "O -1.81 3.97 -2.13", "W -2.89 -2.84 -2.28", "W -2.95 2.45 -2.15"]}}, "states_in_HSE06+D3(BJ)": {"flat": {"moment_of_the_cell_muB": 1.0, "work_function_eV": 4.43}, "heaped": {"moment_of_the_cell_muB": -1.4, "work_function_eV": 3.97}, "clean slab": {"band_edges_from_the_vacuum_on_a_2x2_mesh_through_Gamma_eV": [-9.0, -6.79]}, "D3's_part_of_heaped_less_flat_which_can_jump_with_coordination_eV": 0.08}, "lone_adatom": {"binding_against_the_free_atom_eV": {"r²SCAN+rVV10": 4.58, "PBEsol": 5.91, "rev-vdW-DF2": 5.25, "HSE06+D3(BJ)": 3.83}, "in_r²SCAN+rVV10": {"each_atom's_nearest_in_the_slab_ang": ["O 1.95, O 1.96, O 1.98, O 2.04, O 2.05"], "heights_over_the_clean_slab's_highest_atom_but_H_ang": [-1.17], "largest_move_of_a_slab_atom_but_H_ang": 0.45, "bader_charge_e": 1.96, "atoms'_Hirshfeld_moments_muB": [1.0], "moment_of_the_cell_muB": 1.0, "work_function_eV": 5.32}}, "free_atom's_unpaired_electrons": {"r²SCAN+rVV10": 6.0, "PBEsol": 6.0, "rev-vdW-DF2": 6.0, "HSE06+D3(BJ)": 6.0}, "bulk_metal_cohesive_energy_eV": {"r²SCAN+rVV10": 5.99, "PBEsol": 7.12, "rev-vdW-DF2": 6.76}, "clean_slab_in_r²SCAN+rVV10": {"band_edges_from_the_vacuum_on_a_2x2_mesh_through_Gamma_eV": [-8.25, -6.91]}, "other_runs": "Those of the lone adatom, the clean slab and the other references are in this pair's record of two atoms, and each smaller cluster's in its own.", "notes_on_the_results": {"doubts": ["The lone adatom lies 1.2 Å below the slab's highest atom but H, and so in the surface or a hollow of it.", "Under the flat cluster, a slab atom over 4.5 Å away moved by 0.6 Å, so its energy may include a change of the surface itself.", "An atom of the flat cluster lies 0.7 Å below the slab's highest atom but H, and so in the surface or a hollow of it.", "An atom of the heaped cluster lies 0.8 Å below the slab's highest atom but H, and so in the surface or a hollow of it.", "In r²SCAN+rVV10 the lone adatom has sunk into the surface, while 3 of the 6 atoms of the cluster that the energies use lie over 1.5 Å higher. So its bindings against lone adatoms include the cost of bringing those up, and don't say how atoms bind when they meet on top of the surface.", "The lowest cluster of 3 lies at another depth than this size's, by over 1.5 Å. So a binding that counts from such a one includes a change of place, and can be large and of either sign.", "With 1 and 3 Mo a reacted structure lies lower in r²SCAN+rVV10, so the intact ones that the energies use are only metastable.", "The program questioned the state or energy of the lone adatom in HSE06+D3(BJ) (dispersion_reference_change), the flat cluster in HSE06+D3(BJ) (dispersion_reference_change), the heaped cluster in HSE06+D3(BJ) (dispersion_reference_change) and the clean slab in HSE06+D3(BJ) (dispersion_reference_change)."]}, "run_times": ["relaxations with a learned potential, and not DFT, 5 runs (134 atoms): 2 to 43 s each on one shared H100.", "search for a cluster's structures on the learned potential PET-MAD-S v1.6.0 (134 atoms): 2,081 s on 8 vCPUs (AMD EPYC).", "search for a cluster's structures on the learned potential PET-OMat-S v1.0.0 (134 atoms): 1,979 s on 8 vCPUs (AMD EPYC).", "r²SCAN+rVV10 points of a first look at a cluster, in the DFT code, 11 runs (134 atoms): 619 to 3,150 s each on 8 vCPUs (AMD EPYC, AMD EPYC 9755, Intel Xeon).", "r²SCAN+rVV10 points of a first look at a cluster (first steps chosen on PET-OMat-S v1.0.0, corrected to them), in the DFT code, 5 runs (134 atoms): 646 to 2,645 s each on 8 vCPUs (AMD EPYC, AMD EPYC 9755, Intel Xeon).", "r²SCAN+rVV10 points of a first look at a cluster (first steps chosen on PET-MAD-S v1.6.0, corrected to them), in the DFT code, 10 runs (134 atoms): 635 to 1,207 s each on 8 vCPUs (AMD EPYC, AMD EPYC 9755, Intel Xeon).", "r²SCAN+rVV10 points that relax a cluster (first steps chosen on PET-MAD-S v1.6.0, corrected to them), in the DFT code, 6 runs (134 atoms): 538 to 3,791 s each on 8 vCPUs (AMD EPYC, Intel Xeon).", "r²SCAN+rVV10 points that relax a cluster (first steps chosen on PET-OMat-S v1.0.0, corrected to them), in the DFT code, 2 runs (134 atoms): 5,174 to 6,275 s each on 8 vCPUs (Intel Xeon).", "r²SCAN+rVV10 points that relax a cluster, in the DFT code (134 atoms): 1,271 s on 8 vCPUs (AMD EPYC).", "r²SCAN+rVV10 points that relax a cluster, with the search for lower states (first steps chosen on PET-MAD-S v1.6.0, corrected to them), in the DFT code, 2 runs (134 atoms): 1,718 to 2,167 s each on 16 vCPUs (AMD EPYC, Intel Xeon).", "r²SCAN+rVV10 points that relax a cluster, with the search for lower states, in the DFT code (134 atoms): 2,090 s on 16 vCPUs (AMD EPYC).", "search for a cluster's structures at the lone adatom's depth, on the learned potential PET-MAD-S v1.6.0 (134 atoms): 323 s on 16 vCPUs (AMD EPYC).", "search for a cluster's structures at the lone adatom's depth, on the learned potential PET-OMat-S v1.0.0 (134 atoms): 306 s on 16 vCPUs (AMD EPYC).", "PBEsol points that relax a cluster, with the search for lower states (first steps chosen on PET-MAD-S v1.6.0, corrected to them), in the DFT code (134 atoms): 1,590 s on 16 vCPUs (Intel Xeon).", "rev-vdW-DF2 points that relax a cluster, with the search for lower states (first steps chosen on PET-MAD-S v1.6.0, corrected to them), in the DFT code (134 atoms): 1,251 s on 16 vCPUs (AMD EPYC).", "HSE06+D3(BJ) single point of a cluster on its slab, with the search for lower states, in the DFT code, 2 runs (134 atoms): 143 to 170 s each on one H100.", "r²SCAN+rVV10 single points of a cluster lifted off its slab, with the search for lower states, in the DFT code, 2 runs (6 atoms): 1,025 to 1,930 s each on 8 vCPUs (Intel Xeon).", "PBEsol points that relax a cluster, with the search for lower states, in the DFT code (134 atoms): 1,280 s on 16 vCPUs (AMD EPYC).", "rev-vdW-DF2 points that relax a cluster, with the search for lower states, in the DFT code (134 atoms): 963 s on 16 vCPUs (AMD EPYC)."]}